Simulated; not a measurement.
{"material": "Pt₅Ga₃ on Si(001)", "family": "metallic compounds on silicon and germanium", "design": {"semiconductor": "Si", "face": "(001)", "contact": "Pt5Ga3"}, "name": "Pt₅Ga₃ on Si(001)", "semiconductor": "Si", "semiconductor_face": "(001)", "contact": "Pt5Ga3", "contact_structure": "relaxed from COD 1523253", "contact_space_group": "Cmmm", "spin": "none, so any magnetic order is left out", "terminating_element": null, "segregated_element": null, "method": "Periodic cells of alternating semiconductor and contact, each with two interfaces and its own orientation of the contact, which takes the strain. The learned potential PET-MAD chose each cell's endings and arrangement. Our DFT code then relaxed all but the semiconductor's middle in r²SCAN (PAW, 480 eV). A barrier joins r²SCAN's Fermi level to the bulk's HSE06 band edges through the electrostatic potential in that middle, with spin–orbit coupling in the valence edge. It and the interface energy are means of the cell's two interfaces. The interface energy is against the bulk semiconductor and the strained contact, whose strain energy is the learned potential's, at the chemical potentials given, and against the pure element for any added atoms. A relaxation has settled once its forces are under 0.12 eV/Å and the next step promises under 0.03 eV, or once they are under 0.35 eV/Å and two steps have gained under 0.03 eV.", "check_against_measurements": {"summary": "This method failed its comparison with measurements on such contacts. Against published barriers of 12 compound contacts on Si and Ge, half of them sputtered nitrides and most with one reading, it was 0.30 eV off (root mean square). The difference between two contacts was 0.36 eV off, which is worse than the 0.26 eV of predicting none, and had the right sign in only 7 of 18 pairs that differ by 0.2 eV or more. Three of the nitrides, including the worst miss, had an amorphous layer at the interface, which the calculation lacks, but it fails without them too. SiGe and interface energies are unchecked. So these values are this method's, and aren't known to be a real contact's.", "properties": {}}, "notes": ["every interface is clean and at 0 K; the search lets the outer 3 to 4 Å of each crystal mix, which for a reactive metal can take up most or all of the contact, as that may be only 11 Å thick", "the search is short and can miss the lowest arrangement, and the barriers have no image lowering or band bending", "the k-mesh is shifted to leave out the zone's centre, so states at a band's very edge aren't sampled; a negative barrier means that the Fermi level lies in the band, and its size is rough", "VASP supplied the band edges' small steps from the k-mesh to the true extrema, and the spin–orbit shift"], "caution": "Some of these results are doubtful; see the notes after them.", "electron_barrier_eV": 0.61, "hole_barrier_eV": 0.51, "hse06_band_gap_eV": 1.12, "interface_energy_J_per_m2": -0.16, "values_are": "means over the cells", "cells_without_a_result": 0, "barrier_standard_error_eV": 0.09, "barrier_standard_error_is": "from these cells' scatter", "chemical_potentials_against_the_elements_eV": {"Si": 0.0, "Pt": -0.47, "Ga": -0.78}, "cells": [{"contact_face": "(110)", "contact_strains_percent": [3.1, -0.9], "area_angstrom2": 88.8, "formula": "Ga36Pt71Si113", "electron_barrier_eV": 0.7, "hole_barrier_eV": 0.42, "interface_energy_J_per_m2": -0.21, "rough_electron_barriers_at_the_semiconductors_upper_and_lower_faces_from_the_field_in_its_middle_eV": [0.62, 0.78], "k_mesh": [6, 2, 1], "largest_force_eV_per_angstrom": 0.088, "relaxation_settled": true, "thickest_mixed_layer_angstrom": 4.2, "contact_atoms": 107, "contact_atoms_over_3.6_angstrom_from_the_semiconductors": 56, "structure_from_the_learned_potential": {"lattice_angstrom": [[3.846, 3.846, 0.0], [-11.539, 11.539, 0.0], [-3.592, 2.805, 43.636]], "species": ["Ga", "Ga", "Ga", "Pt", "Ga", "Pt", "Pt", "Pt", "Pt", "Pt", "Si", "Ga", "Ga", "Ga", "Pt", "Pt", "Ga", "Si", "Pt", "Si", "Pt", "Pt", "Si", "Pt", "Si", "Pt", "Pt", "Pt", "Pt", "Pt", "Si", "Si", "Pt", "Si", "Si", "Si", "Si", "Si", "Si", "Si", "Si", "Si", "Si", "Si", "Si", "Si", "Si", "Si", "Si", "Si", "Si", "Si", "Si", "Si", "Si", "Si", "Si", "Si", "Si", "Si", "Si", "Si", "Si", "Si", "Si", "Si", "Si", "Si", "Si", "Si", "Si", "Si", "Si", "Si", "Si", "Si", "Si", "Si", "Si", "Si", "Si", "Si", "Si", "Si", "Si", "Si", "Si", "Si", "Si", "Si", "Si", "Si", "Si", "Si", "Si", "Si", "Si", "Si", "Si", "Si", "Si", "Si", "Si", "Si", "Si", "Si", "Si", "Si", "Si", "Si", "Si", "Si", "Si", "Si", "Si", "Si", "Si", "Si", "Si", "Si", "Si", "Si", "Si", "Si", "Si", "Si", "Si", "Pt", "Si", "Si", "Si", "Si", "Si", "Si", "Pt", "Pt", "Pt", "Pt", "Pt", "Pt", "Si", "Si", "Ga", "Si", "Pt", "Pt", "Si", "Si", "Pt", "Ga", "Pt", "Si", "Ga", "Ga", "Pt", "Pt", "Pt", "Pt", "Pt", "Ga", "Ga", "Pt", "Ga", "Ga", "Pt", "Pt", "Pt", "Pt", "Ga", "Ga", "Ga", "Ga", "Pt", "Pt", "Pt", "Pt", "Pt", "Pt", "Pt", "Pt", "Ga", "Ga", "Ga", "Ga", "Pt", "Pt", "Pt", "Pt", "Pt", "Pt", "Pt", "Pt", "Ga", "Ga", "Ga", "Ga", "Pt", "Pt", "Pt", "Pt", "Ga", "Ga", "Ga", "Ga", "Pt", "Pt", "Pt", "Pt", "Pt", "Pt", "Pt", "Pt", "Ga", "Ga", "Ga", "Ga", "Pt", "Pt", "Pt", "Pt"], "cartesian_positions_angstrom": [[-0.5, 7.784, -17.344], [-3.35, 10.824, -17.225], [2.226, 4.821, -17.141], [0.336, 3.033, -17.157], [-6.143, 13.549, -16.949], [-5.488, 8.838, -17.064], [-8.108, 11.95, -16.855], [-2.715, 5.904, -16.833], [-10.942, 11.931, -16.141], [-2.404, 3.055, -16.015], [-6.624, 10.501, -15.744], [-0.537, 5.001, -15.58], [-2.799, 8.16, -15.527], [-9.212, 13.808, -15.461], [-4.338, 10.268, -14.969], [-8.869, 10.288, -14.779], [-5.914, 7.774, -14.84], [-3.508, 5.312, -14.67], [-0.022, 2.731, -14.462], [-7.282, 14.756, -13.944], [-0.485, 6.947, -13.866], [-7.002, 12.387, -13.871], [1.704, 5.918, -13.662], [-5.603, 5.729, -13.582], [-4.672, 12.157, -13.492], [-6.492, 9.696, -13.266], [-3.13, 7.108, -13.127], [2.022, 3.698, -12.99], [-1.855, 4.35, -12.977], [-9.708, 12.451, -12.87], [-4.101, 9.37, -12.701], [-7.828, 11.636, -11.719], [-7.096, 7.559, -11.65], [0.047, 3.887, -11.629], [-3.75, 3.819, -11.637], [0.004, 0.167, -11.506], [-4.72, 7.495, -11.323], [-7.627, 9.56, -10.428], [-7.638, 13.518, -10.266], [0.029, 5.778, -10.224], [-3.881, 9.626, -10.166], [-3.907, 5.658, -10.164], [0.006, 2.046, -10.148], [-9.537, 9.611, -8.945], [-1.919, 5.773, -8.874], [-5.83, 9.685, -8.877], [-9.56, 13.504, -8.862], [-1.927, 1.952, -8.81], [-1.967, 9.504, -8.793], [-9.576, 11.538, -7.542], [-5.795, 7.694, -7.547], [-5.763, 11.583, -7.498], [-1.926, 3.869, -7.471], [1.949, 3.861, -7.469], [-1.952, 7.632, -7.425], [-7.688, 7.694, -6.134], [-7.684, 11.547, -6.133], [-3.85, 3.846, -6.109], [-3.895, 7.686, -6.121], [-11.498, 11.539, -6.138], [0.011, 3.849, -6.12], [-7.693, 9.616, -4.76], [-7.693, 13.462, -4.76], [-3.846, 5.77, -4.76], [-3.846, 9.616, -4.76], [0.0, 1.923, -4.76], [0.0, 5.77, -4.76], [-5.77, 5.77, -3.4], [-5.77, 9.616, -3.4], [-1.923, 1.923, -3.4], [-1.923, 5.77, -3.4], [-9.616, 9.616, -3.4], [-9.616, 13.462, -3.4], [-5.77, 7.693, -2.04], [-5.77, 11.539, -2.04], [-1.923, 3.846, -2.04], [-1.923, 7.693, -2.04], [-9.616, 11.539, -2.04], [1.923, 3.846, -2.04], [-3.846, 3.846, -0.68], [-3.846, 7.693, -0.68], [-11.539, 11.539, -0.68], [0.0, 3.846, -0.68], [-7.693, 7.693, -0.68], [-7.693, 11.539, -0.68], [-3.846, 5.77, 0.68], [-3.846, 9.616, 0.68], [0.0, 1.923, 0.68], [0.0, 5.77, 0.68], [-7.693, 9.616, 0.68], [-7.693, 13.462, 0.68], [-1.923, 1.923, 2.04], [-1.923, 5.77, 2.04], [-9.616, 9.616, 2.04], [-9.616, 13.462, 2.04], [-5.77, 5.77, 2.04], [-5.77, 9.616, 2.04], [-1.923, 3.846, 3.4], [-1.923, 7.693, 3.4], [-9.616, 11.539, 3.4], [1.923, 3.846, 3.4], [-5.77, 7.693, 3.4], [-5.77, 11.539, 3.4], [-11.539, 11.539, 4.76], [0.0, 3.846, 4.76], [-7.693, 7.693, 4.76], [-7.693, 11.539, 4.76], [-3.846, 3.846, 4.76], [-3.846, 7.693, 4.76], [-0.042, 1.927, 6.173], [-0.006, 5.775, 6.138], [-7.682, 9.626, 6.109], [-7.663, 13.468, 6.084], [-3.829, 5.751, 6.151], [-3.857, 9.606, 6.106], [-9.569, 13.477, 7.418], [-9.602, 9.649, 7.454], [-5.767, 9.619, 7.475], [-1.944, 9.598, 7.469], [-1.895, 5.734, 7.548], [1.843, 5.776, 7.605], [-5.874, 7.667, 8.796], [-9.598, 11.591, 8.801], [-5.708, 11.572, 8.802], [-2.028, 7.688, 8.841], [1.954, 3.78, 8.874], [-1.923, 3.863, 9.046], [0.078, 0.36, 10.166], [-7.635, 11.454, 10.109], [-4.05, 7.824, 10.219], [0.208, 2.812, 10.221], [-3.917, 4.382, 10.249], [-7.701, 7.816, 10.279], [-7.532, 13.586, 11.154], [-1.888, 6.997, 11.267], [-4.681, 9.768, 11.419], [-1.634, 3.8, 11.561], [-7.436, 9.708, 11.637], [-4.422, 6.128, 11.902], [1.919, 3.397, 11.937], [-10.245, 12.476, 12.097], [-2.708, 9.104, 12.431], [-0.035, 7.618, 12.863], [1.919, 5.621, 12.934], [-8.032, 12.076, 13.075], [-9.893, 10.092, 13.095], [-2.112, 5.694, 13.211], [-0.009, 3.728, 13.333], [-6.831, 7.612, 13.294], [-5.572, 11.293, 13.345], [-0.049, 0.762, 14.076], [-7.742, 9.842, 14.214], [-4.586, 7.337, 14.317], [2.319, 2.505, 14.354], [0.032, 5.865, 14.57], [-2.85, 9.024, 14.849], [-5.705, 9.68, 15.425], [-2.62, 6.175, 15.492], [0.299, 3.258, 15.666], [-0.622, 8.205, 15.677], [-6.567, 14.053, 15.597], [-8.368, 12.244, 15.823], [-3.607, 11.204, 15.818], [2.158, 5.316, 15.888], [0.419, 0.642, 16.978], [-2.447, 3.62, 16.907], [-5.177, 6.608, 16.834], [-8.245, 9.507, 16.719], [2.421, 2.684, 17.358], [-0.446, 5.485, 17.211], [-3.259, 8.468, 17.332], [-6.211, 11.498, 17.198], [0.153, 3.281, 18.434], [-2.64, 6.177, 18.285], [-5.55, 9.157, 18.227], [-8.486, 11.957, 18.481], [2.023, 5.247, 18.578], [-0.801, 8.168, 18.55], [-3.615, 11.07, 18.471], [-6.509, 13.835, 18.548], [0.714, 0.953, 19.596], [-2.188, 3.836, 19.565], [-5.052, 6.772, 19.505], [-7.902, 9.611, 19.526], [2.627, 2.854, 20.053], [-0.336, 5.704, 20.071], [-3.191, 8.614, 20.001], [-6.034, 11.45, 19.972], [0.033, 3.107, 21.197], [-2.975, 5.975, 21.025], [-5.777, 8.876, 21.101], [-8.606, 11.78, 21.188], [1.906, 5.034, 21.18], [-1.015, 7.912, 21.136], [-3.844, 10.824, 21.074], [-6.693, 13.675, 21.11], [0.277, 0.486, 22.226], [-2.617, 3.401, 22.195], [-5.517, 6.289, 22.221], [-8.372, 9.136, 22.235], [2.151, 2.38, 22.728], [-0.688, 5.271, 22.693], [-3.652, 8.152, 22.653], [-6.527, 10.998, 22.728], [-0.108, 2.962, 23.977], [-2.979, 5.837, 23.758], [-6.091, 8.621, 23.963], [-8.878, 11.484, 23.883], [1.761, 4.957, 23.815], [-1.124, 7.825, 23.764], [-4.15, 10.55, 23.644], [-6.982, 13.432, 23.68], [0.414, 0.66, 24.936], [-2.443, 3.577, 24.934], [-5.33, 6.37, 24.928], [-8.275, 9.361, 25.138], [2.407, 2.742, 25.414], [-0.519, 5.551, 25.345], [-3.515, 8.363, 25.294], [-6.282, 11.354, 25.53]]}, "structure_relaxed_in_r2scan": {"lattice_angstrom": [[3.846, 3.846, 0.0], [-11.539, 11.539, 0.0], [-3.627, 2.765, 43.681]], "species": ["Ga", "Ga", "Ga", "Pt", "Ga", "Pt", "Pt", "Pt", "Pt", "Pt", "Si", "Ga", "Ga", "Ga", "Pt", "Pt", "Ga", "Si", "Pt", "Si", "Pt", "Pt", "Si", "Pt", "Si", "Pt", "Pt", "Pt", "Pt", "Pt", "Si", "Si", "Pt", "Si", "Si", "Si", "Si", "Si", "Si", "Si", "Si", "Si", "Si", "Si", "Si", "Si", "Si", "Si", "Si", "Si", "Si", "Si", "Si", "Si", "Si", "Si", "Si", "Si", "Si", "Si", "Si", "Si", "Si", "Si", "Si", "Si", "Si", "Si", "Si", "Si", "Si", "Si", "Si", "Si", "Si", "Si", "Si", "Si", "Si", "Si", "Si", "Si", "Si", "Si", "Si", "Si", "Si", "Si", "Si", "Si", "Si", "Si", "Si", "Si", "Si", "Si", "Si", "Si", "Si", "Si", "Si", "Si", "Si", "Si", "Si", "Si", "Si", "Si", "Si", "Si", "Si", "Si", "Si", "Si", "Si", "Si", "Si", "Si", "Si", "Si", "Si", "Si", "Si", "Si", "Si", "Si", "Si", "Pt", "Si", "Si", "Si", "Si", "Si", "Si", "Pt", "Pt", "Pt", "Pt", "Pt", "Pt", "Si", "Si", "Ga", "Si", "Pt", "Pt", "Si", "Si", "Pt", "Ga", "Pt", "Si", "Ga", "Ga", "Pt", "Pt", "Pt", "Pt", "Pt", "Ga", "Ga", "Pt", "Ga", "Ga", "Pt", "Pt", "Pt", "Pt", "Ga", "Ga", "Ga", "Ga", "Pt", "Pt", "Pt", "Pt", "Pt", "Pt", "Pt", "Pt", "Ga", "Ga", "Ga", "Ga", "Pt", "Pt", "Pt", "Pt", "Pt", "Pt", "Pt", "Pt", "Ga", "Ga", "Ga", "Ga", "Pt", "Pt", "Pt", "Pt", "Ga", "Ga", "Ga", "Ga", "Pt", "Pt", "Pt", "Pt", "Pt", "Pt", "Pt", "Pt", "Ga", "Ga", "Ga", "Ga", "Pt", "Pt", "Pt", "Pt"], "cartesian_positions_angstrom": [[-0.479, 7.765, -17.315], [-3.334, 10.851, -17.238], [2.201, 4.73, -17.136], [0.209, 3.062, -17.27], [-6.1, 13.537, -16.944], [-5.447, 8.879, -17.081], [-7.986, 11.841, -16.92], [-2.688, 5.87, -16.79], [-10.888, 11.938, -16.242], [-2.444, 2.906, -15.977], [-6.573, 10.481, -15.657], [-0.559, 4.964, -15.518], [-2.729, 8.188, -15.532], [-9.136, 13.609, -15.395], [-4.274, 10.309, -14.974], [-8.853, 10.29, -14.756], [-5.901, 7.807, -14.887], [-3.473, 5.298, -14.644], [0.026, 2.66, -14.582], [-7.284, 14.822, -14.016], [-0.423, 6.982, -13.805], [-7.028, 12.461, -13.769], [1.77, 5.913, -13.648], [-5.553, 5.817, -13.557], [-4.682, 12.149, -13.499], [-6.416, 9.711, -13.283], [-3.078, 7.132, -13.186], [1.981, 3.7, -13.01], [-1.765, 4.298, -12.948], [-9.778, 12.444, -12.808], [-4.049, 9.364, -12.682], [-7.886, 11.62, -11.691], [-7.11, 7.592, -11.664], [0.083, 3.894, -11.545], [-3.637, 3.812, -11.566], [-0.062, 0.158, -11.473], [-4.708, 7.439, -11.391], [-7.66, 9.567, -10.404], [-7.696, 13.512, -10.247], [0.04, 5.784, -10.168], [-3.886, 9.639, -10.175], [-3.883, 5.668, -10.138], [-0.013, 2.032, -10.116], [-9.572, 9.61, -8.944], [-1.917, 5.772, -8.839], [-5.837, 9.672, -8.89], [-9.588, 13.491, -8.831], [-1.925, 1.958, -8.762], [-1.971, 9.509, -8.806], [-9.59, 11.527, -7.53], [-5.804, 7.692, -7.548], [-5.774, 11.57, -7.503], [-1.926, 3.876, -7.442], [1.939, 3.852, -7.452], [-1.952, 7.646, -7.421], [-7.697, 7.695, -6.137], [-7.692, 11.546, -6.131], [-3.854, 3.848, -6.1], [-3.9, 7.685, -6.125], [-11.508, 11.536, -6.129], [0.008, 3.85, -6.106], [-7.693, 9.616, -4.76], [-7.693, 13.462, -4.76], [-3.846, 5.77, -4.76], [-3.846, 9.616, -4.76], [0.0, 1.923, -4.76], [0.0, 5.77, -4.76], [-5.77, 5.77, -3.4], [-5.77, 9.616, -3.4], [-1.923, 1.923, -3.4], [-1.923, 5.77, -3.4], [-9.616, 9.616, -3.4], [-9.616, 13.462, -3.4], [-5.77, 7.693, -2.04], [-5.77, 11.539, -2.04], [-1.923, 3.846, -2.04], [-1.923, 7.693, -2.04], [-9.616, 11.539, -2.04], [1.923, 3.846, -2.04], [-3.846, 3.846, -0.68], [-3.846, 7.693, -0.68], [-11.539, 11.539, -0.68], [0.0, 3.846, -0.68], [-7.693, 7.693, -0.68], [-7.693, 11.539, -0.68], [-3.846, 5.77, 0.68], [-3.846, 9.616, 0.68], [0.0, 1.923, 0.68], [0.0, 5.77, 0.68], [-7.693, 9.616, 0.68], [-7.693, 13.462, 0.68], [-1.923, 1.923, 2.04], [-1.923, 5.77, 2.04], [-9.616, 9.616, 2.04], [-9.616, 13.462, 2.04], [-5.77, 5.77, 2.04], [-5.77, 9.616, 2.04], [-1.923, 3.846, 3.4], [-1.923, 7.693, 3.4], [-9.616, 11.539, 3.4], [1.923, 3.846, 3.4], [-5.77, 7.693, 3.4], [-5.77, 11.539, 3.4], [-11.539, 11.539, 4.76], [0.0, 3.846, 4.76], [-7.693, 7.693, 4.76], [-7.693, 11.539, 4.76], [-3.846, 3.846, 4.76], [-3.846, 7.693, 4.76], [-0.03, 1.915, 6.169], [-0.026, 5.776, 6.098], [-7.681, 9.626, 6.118], [-7.661, 13.465, 6.088], [-3.836, 5.749, 6.131], [-3.847, 9.609, 6.114], [-9.561, 13.441, 7.445], [-9.608, 9.628, 7.468], [-5.758, 9.627, 7.478], [-1.922, 9.591, 7.477], [-1.904, 5.738, 7.5], [1.819, 5.724, 7.53], [-5.814, 7.669, 8.791], [-9.569, 11.55, 8.817], [-5.704, 11.565, 8.832], [-2.033, 7.663, 8.836], [1.877, 3.778, 8.868], [-1.911, 3.82, 8.893], [0.044, 0.28, 10.119], [-7.625, 11.411, 10.138], [-4.013, 7.87, 10.247], [0.001, 2.674, 9.902], [-3.826, 4.295, 10.128], [-7.642, 7.837, 10.245], [-7.736, 13.553, 11.235], [-1.794, 7.154, 11.303], [-4.54, 9.827, 11.481], [-1.447, 3.717, 11.584], [-7.417, 9.658, 11.658], [-4.29, 6.023, 11.76], [1.633, 3.373, 11.593], [-10.211, 12.402, 12.054], [-2.567, 9.2, 12.508], [0.201, 7.52, 12.77], [2.056, 5.457, 12.814], [-8.051, 11.954, 13.13], [-10.003, 10.085, 13.11], [-2.009, 5.709, 13.161], [0.104, 3.603, 13.404], [-6.994, 7.629, 13.491], [-5.663, 11.179, 13.392], [0.147, 1.042, 14.127], [-7.857, 9.773, 14.28], [-4.578, 7.271, 14.106], [2.622, 2.709, 14.061], [0.121, 5.819, 14.496], [-2.924, 8.969, 14.864], [-5.773, 9.488, 15.456], [-2.636, 6.148, 15.413], [0.511, 3.356, 15.733], [-0.633, 8.202, 15.516], [-6.592, 14.186, 15.645], [-8.485, 12.48, 15.812], [-3.726, 11.107, 15.955], [2.237, 5.406, 15.909], [0.455, 0.77, 17.05], [-2.571, 3.596, 16.918], [-5.194, 6.604, 16.78], [-8.354, 9.512, 16.717], [2.474, 2.822, 17.443], [-0.498, 5.463, 17.067], [-3.169, 8.477, 17.368], [-6.334, 11.496, 17.042], [0.118, 3.406, 18.477], [-2.601, 6.177, 18.24], [-5.433, 9.205, 18.23], [-8.425, 12.025, 18.458], [2.037, 5.299, 18.648], [-0.827, 8.223, 18.623], [-3.542, 11.157, 18.547], [-6.504, 13.935, 18.635], [0.73, 1.013, 19.631], [-2.21, 3.882, 19.561], [-5.016, 6.831, 19.451], [-7.883, 9.667, 19.498], [2.626, 2.865, 20.096], [-0.357, 5.746, 20.126], [-3.227, 8.668, 20.066], [-6.019, 11.48, 19.916], [0.065, 3.124, 21.234], [-3.054, 6.002, 20.988], [-5.823, 8.93, 21.124], [-8.582, 11.791, 21.179], [1.924, 5.08, 21.176], [-1.056, 7.93, 21.179], [-3.876, 10.882, 21.113], [-6.687, 13.667, 21.154], [0.288, 0.489, 22.242], [-2.599, 3.46, 22.172], [-5.57, 6.291, 22.25], [-8.364, 9.193, 22.293], [2.147, 2.392, 22.747], [-0.686, 5.28, 22.707], [-3.723, 8.168, 22.651], [-6.533, 11.025, 22.762], [-0.203, 2.931, 23.988], [-2.949, 5.896, 23.711], [-6.069, 8.634, 24.018], [-8.89, 11.563, 23.908], [1.692, 4.915, 23.705], [-1.033, 7.809, 23.797], [-4.166, 10.604, 23.677], [-6.929, 13.451, 23.723], [0.404, 0.708, 25.034], [-2.492, 3.595, 24.916], [-5.379, 6.354, 24.906], [-8.295, 9.354, 25.127], [2.441, 2.764, 25.356], [-0.506, 5.486, 25.404], [-3.466, 8.386, 25.238], [-6.277, 11.332, 25.593]]}}, {"contact_face": "(110)", "contact_strains_percent": [5.1, -2.8], "area_angstrom2": 88.8, "formula": "Ga36Pt69Si109", "electron_barrier_eV": 0.73, "hole_barrier_eV": 0.39, "interface_energy_J_per_m2": -0.26, "rough_electron_barriers_at_the_semiconductors_upper_and_lower_faces_from_the_field_in_its_middle_eV": [0.63, 0.84], "k_mesh": [4, 2, 1], "largest_force_eV_per_angstrom": 0.057, "relaxation_settled": true, "thickest_mixed_layer_angstrom": 4.2, "contact_atoms": 105, "contact_atoms_over_3.6_angstrom_from_the_semiconductors": 64, "structure_from_the_learned_potential": {"lattice_angstrom": [[7.693, 0.0, 0.0], [0.0, 11.539, 0.0], [-0.533, -5.297, 42.594]], "species": ["Ga", "Pt", "Ga", "Pt", "Ga", "Ga", "Pt", "Pt", "Pt", "Pt", "Ga", "Ga", "Ga", "Ga", "Si", "Pt", "Pt", "Pt", "Pt", "Pt", "Pt", "Si", "Si", "Si", "Pt", "Pt", "Si", "Si", "Si", "Si", "Pt", "Pt", "Pt", "Si", "Si", "Si", "Si", "Si", "Si", "Si", "Si", "Si", "Si", "Si", "Si", "Si", "Si", "Si", "Si", "Si", "Si", "Si", "Si", "Si", "Si", "Si", "Si", "Si", "Si", "Si", "Si", "Si", "Si", "Si", "Si", "Si", "Si", "Si", "Si", "Si", "Si", "Si", "Si", "Si", "Si", "Si", "Si", "Si", "Si", "Si", "Si", "Si", "Si", "Si", "Si", "Si", "Si", "Si", "Si", "Si", "Si", "Si", "Si", "Si", "Si", "Si", "Si", "Si", "Si", "Si", "Si", "Si", "Si", "Si", "Si", "Si", "Si", "Si", "Si", "Si", "Si", "Si", "Si", "Si", "Si", "Si", "Si", "Si", "Si", "Si", "Si", "Si", "Pt", "Si", "Pt", "Si", "Pt", "Pt", "Si", "Si", "Si", "Si", "Si", "Si", "Si", "Si", "Pt", "Pt", "Pt", "Si", "Pt", "Pt", "Ga", "Pt", "Pt", "Si", "Ga", "Ga", "Ga", "Pt", "Pt", "Ga", "Pt", "Pt", "Pt", "Ga", "Ga", "Ga", "Pt", "Pt", "Pt", "Pt", "Ga", "Ga", "Ga", "Ga", "Pt", "Pt", "Pt", "Pt", "Pt", "Pt", "Pt", "Pt", "Ga", "Ga", "Ga", "Ga", "Pt", "Pt", "Pt", "Pt", "Ga", "Ga", "Ga", "Ga", "Pt", "Pt", "Pt", "Pt", "Pt", "Pt", "Pt", "Pt", "Ga", "Ga", "Ga", "Ga", "Pt", "Pt", "Pt", "Pt", "Pt", "Pt", "Pt", "Pt", "Ga", "Ga", "Ga", "Ga", "Pt", "Pt", "Pt", "Pt"], "cartesian_positions_angstrom": [[6.196, 3.213, -15.641], [2.43, 6.079, -15.904], [2.589, 2.828, -15.524], [6.451, 11.282, -15.668], [6.448, 8.704, -15.519], [2.261, 8.742, -15.548], [2.367, -0.028, -15.627], [6.503, 5.896, -15.583], [4.223, 4.426, -14.582], [4.311, 9.721, -14.512], [4.521, 0.766, -14.267], [3.88, 6.899, -14.052], [0.448, 2.025, -14.069], [0.95, 5.278, -14.142], [1.537, 10.964, -13.5], [5.965, 7.946, -13.104], [5.782, 2.642, -13.079], [6.954, 0.143, -12.973], [2.027, 8.708, -12.889], [6.45, 5.263, -12.816], [2.073, 3.448, -12.774], [7.51, 9.526, -12.189], [0.335, 7.07, -12.188], [4.274, 4.392, -12.098], [3.561, 11.11, -12.061], [2.619, 6.2, -11.719], [4.091, 8.074, -11.67], [7.689, 3.475, -11.509], [2.085, 1.344, -11.507], [5.321, 1.004, -11.32], [0.106, 5.563, -10.379], [3.813, 2.662, -10.384], [7.635, 1.23, -10.355], [3.924, 9.781, -10.118], [0.03, 10.322, -9.998], [3.85, 5.142, -9.839], [5.939, 5.742, -8.941], [1.929, 1.91, -8.949], [5.686, 1.945, -8.933], [1.967, 9.658, -8.823], [1.816, 5.731, -8.82], [5.823, 9.712, -8.768], [5.809, 7.685, -7.546], [5.807, 3.86, -7.514], [1.941, 7.692, -7.504], [1.861, 3.796, -7.491], [1.974, 0.04, -7.478], [5.708, 0.085, -7.444], [3.833, 0.01, -6.069], [3.841, 3.832, -6.163], [3.88, 7.69, -6.15], [0.001, 0.028, -6.145], [-0.019, 3.832, -6.1], [0.012, 7.692, -6.138], [3.846, 1.923, -4.76], [3.846, 5.77, -4.76], [3.846, 9.616, -4.76], [0.0, 1.923, -4.76], [0.0, 5.77, -4.76], [0.0, 9.616, -4.76], [5.77, 9.616, -3.4], [5.77, 1.923, -3.4], [5.77, 5.77, -3.4], [1.923, 9.616, -3.4], [1.923, 1.923, -3.4], [1.923, 5.77, -3.4], [5.77, 11.539, -2.04], [5.77, 3.846, -2.04], [5.77, 7.693, -2.04], [1.923, 11.539, -2.04], [1.923, 3.846, -2.04], [1.923, 7.693, -2.04], [0.0, 7.693, -0.68], [0.0, 0.0, -0.68], [0.0, 3.846, -0.68], [3.846, 7.693, -0.68], [3.846, 0.0, -0.68], [3.846, 3.846, -0.68], [0.0, 9.616, 0.68], [0.0, 1.923, 0.68], [0.0, 5.77, 0.68], [3.846, 9.616, 0.68], [3.846, 1.923, 0.68], [3.846, 5.77, 0.68], [1.923, 5.77, 2.04], [1.923, 9.616, 2.04], [1.923, 1.923, 2.04], [5.77, 5.77, 2.04], [5.77, 9.616, 2.04], [5.77, 1.923, 2.04], [1.923, 7.693, 3.4], [1.923, 11.539, 3.4], [1.923, 3.846, 3.4], [5.77, 7.693, 3.4], [5.77, 11.539, 3.4], [5.77, 3.846, 3.4], [3.846, 3.846, 4.76], [3.846, 7.693, 4.76], [3.846, 0.0, 4.76], [0.0, 3.846, 4.76], [0.0, 7.693, 4.76], [0.0, 0.0, 4.76], [3.818, 5.783, 6.113], [3.842, 9.623, 6.105], [3.874, 1.902, 6.149], [7.695, 5.762, 6.126], [7.664, 9.616, 6.132], [7.696, 1.925, 6.131], [5.741, 5.823, 7.457], [1.928, 9.596, 7.452], [1.93, 1.836, 7.49], [5.723, 9.685, 7.503], [1.923, 5.767, 7.516], [5.802, 1.893, 7.545], [5.911, 7.735, 8.773], [2.035, 3.774, 8.797], [5.769, 3.913, 8.788], [1.771, 7.716, 8.865], [1.793, 11.455, 8.875], [5.945, -0.013, 8.998], [0.143, 4.241, 10.024], [3.797, 0.017, 10.115], [7.639, 8.098, 10.32], [3.72, 3.94, 10.432], [0.073, 11.118, 10.549], [5.056, 7.619, 10.977], [2.637, 7.7, 11.085], [6.005, 3.272, 11.122], [0.678, 6.115, 11.314], [3.726, 1.888, 11.626], [4.232, 9.768, 11.634], [7.556, 1.628, 11.727], [2.0, 11.461, 12.035], [3.087, 5.559, 12.05], [0.589, 9.313, 12.199], [6.201, 10.862, 12.529], [6.456, 6.751, 12.787], [1.742, 2.0, 13.134], [5.522, 1.547, 13.213], [6.276, 4.376, 13.266], [1.086, 5.01, 13.373], [2.647, 9.582, 13.428], [4.519, 7.951, 13.983], [4.087, 5.241, 14.192], [7.423, 9.744, 14.345], [3.811, 2.876, 14.352], [3.757, 0.086, 14.533], [-0.004, 0.757, 14.786], [0.47, 7.088, 14.844], [7.539, 3.275, 15.09], [2.768, 7.477, 15.724], [2.017, 4.614, 15.784], [2.248, 1.886, 15.895], [5.999, 7.595, 16.01], [5.38, 1.694, 15.941], [1.973, 9.856, 15.907], [5.814, 4.839, 16.037], [5.721, 10.17, 16.133], [3.82, 5.447, 17.311], [3.741, 11.233, 17.1], [0.152, 5.574, 17.207], [0.15, 11.109, 17.057], [3.88, 2.902, 17.697], [3.942, 8.599, 17.674], [0.014, 2.857, 17.599], [-0.023, 8.566, 17.714], [1.9, 4.29, 18.99], [1.973, 10.075, 18.916], [5.828, 4.244, 18.917], [5.764, 10.09, 18.884], [1.897, 1.449, 18.547], [1.945, 7.24, 18.548], [5.856, 1.404, 18.588], [5.77, 7.091, 18.725], [3.84, 5.876, 19.949], [3.874, 0.119, 19.791], [0.035, 5.881, 19.929], [0.014, 0.078, 19.764], [3.859, 2.697, 20.46], [3.868, 8.582, 20.366], [0.015, 2.752, 20.484], [0.019, 8.61, 20.357], [1.987, 4.003, 21.514], [1.95, 9.747, 21.498], [5.74, 4.054, 21.47], [5.78, 9.763, 21.499], [1.914, 0.808, 21.291], [1.932, 6.921, 21.44], [5.805, 0.849, 21.407], [5.8, 6.96, 21.523], [3.865, 5.304, 22.625], [3.853, 10.781, 22.749], [0.023, 5.192, 22.537], [0.025, 10.722, 22.773], [3.914, 2.146, 22.994], [3.864, 7.998, 23.115], [-0.036, 2.203, 22.953], [0.027, 8.049, 23.109], [1.97, 3.805, 24.076], [1.992, 9.569, 24.458], [5.759, 3.752, 24.038], [5.739, 9.48, 24.346], [1.912, 0.965, 23.988], [1.874, 6.698, 24.223], [5.804, 0.859, 24.217], [5.902, 6.62, 24.258], [3.884, 5.221, 25.408], [3.863, 11.253, 25.396], [0.058, 5.152, 25.332], [0.016, 11.02, 25.418], [3.882, 2.552, 25.722], [3.92, 7.928, 25.863], [-0.012, 2.491, 25.635], [-0.032, 8.184, 26.022]]}, "structure_relaxed_in_r2scan": {"lattice_angstrom": [[7.693, 0.0, 0.0], [0.0, 11.539, 0.0], [-0.509, -5.298, 42.577]], "species": ["Ga", "Pt", "Ga", "Pt", "Ga", "Ga", "Pt", "Pt", "Pt", "Pt", "Ga", "Ga", "Ga", "Ga", "Si", "Pt", "Pt", "Pt", "Pt", "Pt", "Pt", "Si", "Si", "Si", "Pt", "Pt", "Si", "Si", "Si", "Si", "Pt", "Pt", "Pt", "Si", "Si", "Si", "Si", "Si", "Si", "Si", "Si", "Si", "Si", "Si", "Si", "Si", "Si", "Si", "Si", "Si", "Si", "Si", "Si", "Si", "Si", "Si", "Si", "Si", "Si", "Si", "Si", "Si", "Si", "Si", "Si", "Si", "Si", "Si", "Si", "Si", "Si", "Si", "Si", "Si", "Si", "Si", "Si", "Si", "Si", "Si", "Si", "Si", "Si", "Si", "Si", "Si", "Si", "Si", "Si", "Si", "Si", "Si", "Si", "Si", "Si", "Si", "Si", "Si", "Si", "Si", "Si", "Si", "Si", "Si", "Si", "Si", "Si", "Si", "Si", "Si", "Si", "Si", "Si", "Si", "Si", "Si", "Si", "Si", "Si", "Si", "Si", "Si", "Pt", "Si", "Pt", "Si", "Pt", "Pt", "Si", "Si", "Si", "Si", "Si", "Si", "Si", "Si", "Pt", "Pt", "Pt", "Si", "Pt", "Pt", "Ga", "Pt", "Pt", "Si", "Ga", "Ga", "Ga", "Pt", "Pt", "Ga", "Pt", "Pt", "Pt", "Ga", "Ga", "Ga", "Pt", "Pt", "Pt", "Pt", "Ga", "Ga", "Ga", "Ga", "Pt", "Pt", "Pt", "Pt", "Pt", "Pt", "Pt", "Pt", "Ga", "Ga", "Ga", "Ga", "Pt", "Pt", "Pt", "Pt", "Ga", "Ga", "Ga", "Ga", "Pt", "Pt", "Pt", "Pt", "Pt", "Pt", "Pt", "Pt", "Ga", "Ga", "Ga", "Ga", "Pt", "Pt", "Pt", "Pt", "Pt", "Pt", "Pt", "Pt", "Ga", "Ga", "Ga", "Ga", "Pt", "Pt", "Pt", "Pt"], "cartesian_positions_angstrom": [[6.132, 3.207, -15.675], [2.373, 6.076, -15.898], [2.577, 2.824, -15.559], [6.426, 11.308, -15.704], [6.447, 8.751, -15.479], [2.222, 8.702, -15.508], [2.366, -0.035, -15.644], [6.451, 5.914, -15.638], [4.176, 4.435, -14.588], [4.292, 9.719, -14.516], [4.526, 0.732, -14.28], [4.184, 6.954, -14.359], [0.385, 2.106, -14.133], [0.882, 5.318, -14.161], [1.569, 10.966, -13.512], [6.006, 8.005, -13.003], [5.705, 2.651, -13.088], [7.003, 0.187, -13.003], [1.994, 8.68, -12.904], [6.393, 5.274, -12.853], [2.024, 3.487, -12.784], [7.547, 9.572, -12.152], [0.311, 7.024, -12.161], [4.21, 4.41, -12.115], [3.5, 11.221, -12.004], [2.556, 6.169, -11.579], [4.022, 8.022, -11.724], [7.607, 3.444, -11.593], [1.997, 1.426, -11.498], [5.382, 0.994, -11.312], [0.061, 5.501, -10.37], [3.794, 2.626, -10.397], [7.622, 1.248, -10.358], [3.941, 9.76, -10.153], [0.059, 10.329, -9.956], [3.873, 5.079, -9.824], [5.92, 5.716, -8.892], [1.89, 1.904, -8.932], [5.68, 1.914, -8.906], [2.001, 9.666, -8.812], [1.813, 5.742, -8.844], [5.826, 9.682, -8.779], [5.816, 7.672, -7.536], [5.814, 3.822, -7.495], [1.942, 7.688, -7.512], [1.854, 3.795, -7.501], [1.986, 0.048, -7.469], [5.704, 0.059, -7.44], [3.839, 0.007, -6.061], [3.833, 3.833, -6.164], [3.875, 7.685, -6.151], [0.004, 0.022, -6.147], [-0.012, 3.835, -6.089], [0.019, 7.693, -6.133], [3.846, 1.923, -4.76], [3.846, 5.77, -4.76], [3.846, 9.616, -4.76], [0.0, 1.923, -4.76], [0.0, 5.77, -4.76], [0.0, 9.616, -4.76], [5.77, 9.616, -3.4], [5.77, 1.923, -3.4], [5.77, 5.77, -3.4], [1.923, 9.616, -3.4], [1.923, 1.923, -3.4], [1.923, 5.77, -3.4], [5.77, 11.539, -2.04], [5.77, 3.846, -2.04], [5.77, 7.693, -2.04], [1.923, 11.539, -2.04], [1.923, 3.846, -2.04], [1.923, 7.693, -2.04], [0.0, 7.693, -0.68], [0.0, 0.0, -0.68], [0.0, 3.846, -0.68], [3.846, 7.693, -0.68], [3.846, 0.0, -0.68], [3.846, 3.846, -0.68], [0.0, 9.616, 0.68], [0.0, 1.923, 0.68], [0.0, 5.77, 0.68], [3.846, 9.616, 0.68], [3.846, 1.923, 0.68], [3.846, 5.77, 0.68], [1.923, 5.77, 2.04], [1.923, 9.616, 2.04], [1.923, 1.923, 2.04], [5.77, 5.77, 2.04], [5.77, 9.616, 2.04], [5.77, 1.923, 2.04], [1.923, 7.693, 3.4], [1.923, 11.539, 3.4], [1.923, 3.846, 3.4], [5.77, 7.693, 3.4], [5.77, 11.539, 3.4], [5.77, 3.846, 3.4], [3.846, 3.846, 4.76], [3.846, 7.693, 4.76], [3.846, 0.0, 4.76], [0.0, 3.846, 4.76], [0.0, 7.693, 4.76], [0.0, 0.0, 4.76], [3.818, 5.782, 6.114], [3.833, 9.625, 6.107], [3.874, 1.897, 6.142], [7.697, 5.758, 6.12], [7.668, 9.611, 6.142], [7.689, 1.925, 6.131], [5.749, 5.796, 7.45], [1.929, 9.6, 7.48], [1.93, 1.82, 7.471], [5.72, 9.664, 7.506], [1.915, 5.762, 7.515], [5.793, 1.86, 7.553], [5.848, 7.701, 8.76], [1.997, 3.755, 8.769], [5.717, 3.884, 8.793], [1.707, 7.702, 8.855], [1.826, 11.472, 8.878], [5.967, -0.038, 9.002], [0.105, 4.265, 9.953], [3.821, 0.001, 10.112], [7.593, 8.155, 10.287], [3.728, 3.906, 10.356], [0.096, 11.171, 10.557], [4.945, 7.573, 10.916], [2.526, 7.71, 11.135], [6.063, 3.252, 11.165], [0.544, 6.125, 11.254], [3.721, 1.9, 11.601], [4.262, 9.724, 11.675], [7.562, 1.609, 11.798], [2.082, 11.438, 12.019], [3.127, 5.548, 11.982], [0.635, 9.365, 12.169], [6.216, 10.846, 12.515], [6.305, 6.61, 12.666], [1.781, 1.97, 13.119], [5.455, 1.509, 13.223], [6.296, 4.291, 13.332], [1.12, 5.11, 13.315], [2.672, 9.577, 13.48], [4.505, 7.886, 14.041], [4.095, 5.199, 14.156], [7.48, 9.821, 14.329], [3.84, 2.85, 14.488], [3.799, 0.062, 14.581], [-0.008, 0.826, 14.723], [0.434, 7.204, 14.672], [7.659, 3.379, 15.139], [2.692, 7.527, 15.719], [1.983, 4.851, 15.764], [2.237, 1.827, 15.906], [6.059, 7.58, 16.022], [5.505, 1.762, 15.98], [1.981, 9.962, 15.95], [5.848, 4.885, 16.025], [5.761, 10.134, 16.126], [3.846, 5.49, 17.273], [3.824, 11.276, 17.127], [0.121, 5.55, 17.35], [0.12, 11.214, 17.033], [3.873, 2.966, 17.658], [3.947, 8.622, 17.653], [0.03, 2.896, 17.651], [-0.005, 8.604, 17.722], [1.971, 4.304, 19.033], [1.963, 10.074, 18.876], [5.763, 4.273, 18.976], [5.774, 10.121, 18.913], [1.948, 1.494, 18.552], [1.963, 7.267, 18.546], [5.841, 1.46, 18.624], [5.773, 7.163, 18.746], [3.852, 5.909, 19.921], [3.87, 0.088, 19.857], [0.031, 5.864, 19.949], [0.033, 0.121, 19.694], [3.874, 2.67, 20.476], [3.873, 8.614, 20.398], [0.019, 2.832, 20.477], [0.018, 8.609, 20.376], [2.049, 4.011, 21.536], [1.948, 9.771, 21.468], [5.692, 4.083, 21.486], [5.792, 9.778, 21.511], [1.862, 0.852, 21.276], [1.938, 6.857, 21.384], [5.881, 0.88, 21.409], [5.805, 6.913, 21.5], [3.86, 5.348, 22.708], [3.856, 10.888, 22.641], [0.036, 5.095, 22.54], [0.042, 10.705, 22.764], [3.928, 2.106, 23.008], [3.859, 7.966, 23.11], [-0.032, 2.268, 22.954], [0.017, 8.095, 23.059], [2.008, 3.805, 24.12], [2.089, 9.564, 24.368], [5.724, 3.748, 24.029], [5.652, 9.498, 24.278], [1.88, 0.966, 23.965], [1.79, 6.712, 24.173], [5.857, 0.834, 24.182], [5.989, 6.622, 24.219], [3.889, 5.227, 25.414], [3.85, 11.273, 25.354], [0.078, 5.117, 25.353], [0.049, 10.936, 25.4], [3.908, 2.532, 25.732], [3.916, 7.893, 25.823], [-0.034, 2.495, 25.635], [-0.02, 8.247, 25.964]]}}, {"contact_face": "(010)", "contact_strains_percent": [2.7, -2.8], "area_angstrom2": 59.2, "formula": "Ga20Pt38Si68", "electron_barrier_eV": 0.35, "hole_barrier_eV": 0.77, "interface_energy_J_per_m2": -0.04, "rough_electron_barriers_at_the_semiconductors_upper_and_lower_faces_from_the_field_in_its_middle_eV": [0.59, 0.11], "k_mesh": [4, 4, 1], "largest_force_eV_per_angstrom": 0.058, "relaxation_settled": true, "thickest_mixed_layer_angstrom": 2.5, "contact_atoms": 58, "contact_atoms_over_3.6_angstrom_from_the_semiconductors": 33, "structure_from_the_learned_potential": {"lattice_angstrom": [[7.693, 0.0, 0.0], [0.0, 7.693, 0.0], [0.601, 3.666, 37.459]], "species": ["Ga", "Ga", "Pt", "Pt", "Pt", "Ga", "Ga", "Pt", "Ga", "Si", "Pt", "Pt", "Pt", "Si", "Ga", "Pt", "Si", "Si", "Pt", "Pt", "Pt", "Pt", "Si", "Si", "Si", "Si", "Si", "Si", "Si", "Si", "Si", "Si", "Si", "Si", "Si", "Si", "Si", "Si", "Si", "Si", "Si", "Si", "Si", "Si", "Si", "Si", "Si", "Si", "Si", "Si", "Si", "Si", "Si", "Si", "Si", "Si", "Si", "Si", "Si", "Si", "Si", "Si", "Si", "Si", "Si", "Si", "Si", "Si", "Si", "Si", "Si", "Si", "Si", "Si", "Si", "Si", "Si", "Si", "Si", "Si", "Si", "Si", "Si", "Si", "Si", "Si", "Pt", "Pt", "Pt", "Pt", "Pt", "Pt", "Ga", "Ga", "Ga", "Ga", "Pt", "Pt", "Pt", "Pt", "Ga", "Ga", "Ga", "Ga", "Pt", "Pt", "Pt", "Pt", "Pt", "Pt", "Ga", "Ga", "Pt", "Pt", "Pt", "Pt", "Ga", "Ga", "Ga", "Ga", "Pt", "Pt", "Pt", "Pt", "Pt", "Pt"], "cartesian_positions_angstrom": [[1.226, 5.942, -15.825], [1.196, 2.074, -15.544], [7.086, 0.174, -15.581], [3.019, 0.191, -15.351], [6.832, 4.117, -15.456], [5.237, 6.061, -15.316], [5.333, 2.053, -15.334], [3.242, 3.735, -15.068], [2.908, 6.001, -13.684], [3.241, 1.782, -13.557], [0.07, 5.993, -13.558], [5.099, 0.174, -13.513], [7.296, 2.14, -13.468], [6.071, 4.204, -13.108], [1.255, 3.884, -12.785], [3.828, 3.908, -12.353], [7.67, 0.145, -12.097], [3.758, 7.693, -11.57], [1.886, 1.656, -11.507], [5.852, 6.0, -11.357], [1.901, 6.12, -11.304], [5.8, 1.311, -11.021], [3.86, 5.081, -10.134], [-0.001, 4.989, -10.15], [3.869, 2.618, -10.174], [7.697, 2.607, -10.107], [1.952, 1.966, -8.894], [5.805, 5.774, -8.871], [1.898, 5.748, -8.855], [5.803, 1.931, -8.75], [1.933, 0.013, -7.547], [5.777, 7.674, -7.469], [1.915, 3.846, -7.467], [5.765, 3.878, -7.465], [3.839, 3.851, -6.112], [3.836, -0.005, -6.132], [-0.003, 3.849, -6.109], [0.023, -0.001, -6.132], [3.846, 5.77, -4.76], [3.846, 1.923, -4.76], [0.0, 5.77, -4.76], [0.0, 1.923, -4.76], [5.77, 1.923, -3.4], [5.77, 5.77, -3.4], [1.923, 1.923, -3.4], [1.923, 5.77, -3.4], [5.77, 3.846, -2.04], [5.77, 7.693, -2.04], [1.923, 3.846, -2.04], [1.923, 7.693, -2.04], [0.0, 0.0, -0.68], [0.0, 3.846, -0.68], [3.846, 0.0, -0.68], [3.846, 3.846, -0.68], [0.0, 1.923, 0.68], [0.0, 5.77, 0.68], [3.846, 1.923, 0.68], [3.846, 5.77, 0.68], [1.923, 5.77, 2.04], [1.923, 1.923, 2.04], [5.77, 5.77, 2.04], [5.77, 1.923, 2.04], [1.923, 7.693, 3.4], [1.923, 3.846, 3.4], [5.77, 7.693, 3.4], [5.77, 3.846, 3.4], [3.846, 3.846, 4.76], [3.846, 0.0, 4.76], [0.0, 3.846, 4.76], [0.0, 0.0, 4.76], [3.83, 5.769, 6.113], [3.827, 1.923, 6.134], [7.706, 5.769, 6.118], [7.71, 1.923, 6.138], [5.764, 1.918, 7.46], [5.764, 5.766, 7.434], [1.925, 5.765, 7.509], [1.926, 1.921, 7.56], [5.764, 3.854, 8.774], [5.767, 7.674, 8.778], [1.924, 3.872, 8.905], [1.926, 7.659, 8.901], [3.912, 3.869, 10.234], [3.907, 7.655, 10.231], [7.636, 7.655, 10.213], [7.626, 3.875, 10.214], [1.923, 4.045, 11.659], [1.928, 7.483, 11.68], [3.949, 1.915, 11.679], [4.249, 5.762, 11.791], [7.296, 5.766, 11.745], [7.592, 1.918, 11.644], [5.771, 7.882, 12.139], [5.765, 3.65, 12.157], [1.914, 1.922, 13.33], [1.991, 5.758, 13.558], [3.824, 3.767, 13.926], [3.863, 7.753, 13.931], [0.025, 7.737, 13.825], [0.026, 3.797, 13.819], [5.808, 5.781, 14.121], [5.781, 1.912, 14.411], [2.009, 7.786, 15.811], [2.007, 3.742, 15.855], [3.53, 5.762, 16.009], [3.7, 1.912, 16.1], [0.51, 5.763, 15.759], [0.287, 1.92, 15.855], [5.89, 7.533, 15.979], [5.863, 4.003, 15.925], [5.888, 5.759, 17.761], [5.955, 1.915, 17.606], [4.039, 7.691, 18.082], [4.091, 3.817, 18.066], [0.342, 7.667, 17.85], [0.222, 3.875, 17.832], [2.097, 5.78, 18.195], [2.114, 1.893, 18.293], [5.819, 7.738, 19.948], [5.862, 3.77, 19.917], [7.443, 5.802, 19.837], [7.523, 1.894, 19.777], [4.276, 5.743, 20.128], [4.126, 1.858, 20.253], [2.043, 7.566, 20.161], [2.011, 3.912, 19.927]]}, "structure_relaxed_in_r2scan": {"lattice_angstrom": [[7.693, 0.0, 0.0], [0.0, 7.693, 0.0], [0.565, 3.722, 37.376]], "species": ["Ga", "Ga", "Pt", "Pt", "Pt", "Ga", "Ga", "Pt", "Ga", "Si", "Pt", "Pt", "Pt", "Si", "Ga", "Pt", "Si", "Si", "Pt", "Pt", "Pt", "Pt", "Si", "Si", "Si", "Si", "Si", "Si", "Si", "Si", "Si", "Si", "Si", "Si", "Si", "Si", "Si", "Si", "Si", "Si", "Si", "Si", "Si", "Si", "Si", "Si", "Si", "Si", "Si", "Si", "Si", "Si", "Si", "Si", "Si", "Si", "Si", "Si", "Si", "Si", "Si", "Si", "Si", "Si", "Si", "Si", "Si", "Si", "Si", "Si", "Si", "Si", "Si", "Si", "Si", "Si", "Si", "Si", "Si", "Si", "Si", "Si", "Si", "Si", "Si", "Si", "Pt", "Pt", "Pt", "Pt", "Pt", "Pt", "Ga", "Ga", "Ga", "Ga", "Pt", "Pt", "Pt", "Pt", "Ga", "Ga", "Ga", "Ga", "Pt", "Pt", "Pt", "Pt", "Pt", "Pt", "Ga", "Ga", "Pt", "Pt", "Pt", "Pt", "Ga", "Ga", "Ga", "Ga", "Pt", "Pt", "Pt", "Pt", "Pt", "Pt"], "cartesian_positions_angstrom": [[1.291, 5.885, -15.794], [1.277, 2.032, -15.538], [7.174, 0.12, -15.471], [3.075, 0.118, -15.293], [6.933, 4.058, -15.418], [5.308, 6.006, -15.332], [5.417, 2.001, -15.315], [3.389, 3.729, -15.078], [2.984, 5.922, -13.634], [3.24, 1.757, -13.577], [0.165, 5.924, -13.499], [5.125, 0.138, -13.477], [7.446, 2.13, -13.438], [6.211, 4.174, -13.12], [1.427, 3.874, -12.686], [4.028, 3.792, -12.368], [7.61, 0.121, -12.068], [3.736, 7.727, -11.563], [1.836, 1.625, -11.49], [5.885, 6.046, -11.356], [1.866, 6.165, -11.246], [5.774, 1.447, -11.096], [3.828, 5.049, -10.21], [-0.022, 5.019, -10.099], [3.834, 2.649, -10.142], [7.664, 2.637, -10.128], [1.915, 1.954, -8.902], [5.737, 5.776, -8.888], [1.902, 5.762, -8.842], [5.794, 1.922, -8.772], [1.91, 0.021, -7.537], [5.762, 7.671, -7.485], [1.891, 3.84, -7.484], [5.741, 3.874, -7.488], [3.823, 3.85, -6.128], [3.827, 0.0, -6.136], [-0.024, 3.852, -6.122], [0.004, -0.001, -6.135], [3.846, 5.77, -4.76], [3.846, 1.923, -4.76], [0.0, 5.77, -4.76], [0.0, 1.923, -4.76], [5.77, 1.923, -3.4], [5.77, 5.77, -3.4], [1.923, 1.923, -3.4], [1.923, 5.77, -3.4], [5.77, 3.846, -2.04], [5.77, 7.693, -2.04], [1.923, 3.846, -2.04], [1.923, 7.693, -2.04], [0.0, 0.0, -0.68], [0.0, 3.846, -0.68], [3.846, 0.0, -0.68], [3.846, 3.846, -0.68], [0.0, 1.923, 0.68], [0.0, 5.77, 0.68], [3.846, 1.923, 0.68], [3.846, 5.77, 0.68], [1.923, 5.77, 2.04], [1.923, 1.923, 2.04], [5.77, 5.77, 2.04], [5.77, 1.923, 2.04], [1.923, 7.693, 3.4], [1.923, 3.846, 3.4], [5.77, 7.693, 3.4], [5.77, 3.846, 3.4], [3.846, 3.846, 4.76], [3.846, 0.0, 4.76], [0.0, 3.846, 4.76], [0.0, 0.0, 4.76], [3.827, 5.769, 6.12], [3.82, 1.923, 6.136], [7.722, 5.769, 6.124], [7.729, 1.923, 6.142], [5.772, 1.918, 7.439], [5.773, 5.768, 7.425], [1.932, 5.767, 7.544], [1.933, 1.923, 7.592], [5.772, 3.85, 8.754], [5.774, 7.681, 8.759], [1.936, 3.871, 8.949], [1.938, 7.666, 8.943], [3.964, 3.881, 10.249], [3.954, 7.65, 10.247], [7.612, 7.651, 10.226], [7.602, 3.88, 10.227], [1.937, 4.017, 11.61], [1.934, 7.509, 11.631], [3.945, 1.919, 11.648], [4.273, 5.767, 11.792], [7.295, 5.764, 11.752], [7.62, 1.921, 11.626], [5.791, 7.916, 12.183], [5.788, 3.622, 12.216], [1.933, 1.912, 13.344], [1.982, 5.765, 13.553], [3.82, 3.784, 13.886], [3.863, 7.756, 13.893], [0.064, 7.723, 13.834], [0.099, 3.802, 13.828], [5.804, 5.793, 14.028], [5.774, 1.904, 14.416], [1.984, 7.836, 15.804], [1.979, 3.693, 15.842], [3.44, 5.769, 15.932], [3.711, 1.919, 16.007], [0.565, 5.761, 15.827], [0.204, 1.915, 15.871], [5.88, 7.425, 15.959], [5.853, 4.097, 15.875], [5.842, 5.747, 17.796], [5.913, 1.901, 17.564], [3.999, 7.714, 18.013], [4.054, 3.79, 17.997], [0.303, 7.704, 17.872], [0.138, 3.848, 17.847], [2.074, 5.792, 18.138], [2.104, 1.891, 18.257], [5.84, 7.744, 19.853], [5.864, 3.77, 19.823], [7.458, 5.796, 19.846], [7.524, 1.916, 19.823], [4.321, 5.74, 20.063], [4.139, 1.862, 20.196], [2.082, 7.557, 20.112], [2.011, 3.933, 19.886]]}}, {"contact_face": "(021)", "contact_strains_percent": [2.7, 2.4], "area_angstrom2": 88.8, "formula": "Ga24Pt51Si114", "electron_barrier_eV": 0.67, "hole_barrier_eV": 0.45, "interface_energy_J_per_m2": -0.14, "rough_electron_barriers_at_the_semiconductors_upper_and_lower_faces_from_the_field_in_its_middle_eV": [0.6, 0.73], "k_mesh": [4, 2, 1], "largest_force_eV_per_angstrom": 0.069, "relaxation_settled": true, "thickest_mixed_layer_angstrom": 3.2, "contact_atoms": 75, "contact_atoms_over_3.6_angstrom_from_the_semiconductors": 34, "structure_from_the_learned_potential": {"lattice_angstrom": [[7.693, 0.0, 0.0], [0.0, 11.539, 0.0], [2.361, 5.2, 38.504]], "species": ["Pt", "Pt", "Pt", "Pt", "Pt", "Pt", "Pt", "Pt", "Ga", "Ga", "Pt", "Pt", "Ga", "Ga", "Ga", "Ga", "Pt", "Pt", "Si", "Pt", "Pt", "Pt", "Si", "Si", "Pt", "Si", "Si", "Pt", "Si", "Si", "Pt", "Pt", "Pt", "Si", "Si", "Si", "Si", "Si", "Si", "Si", "Si", "Si", "Si", "Si", "Si", "Si", "Si", "Si", "Si", "Si", "Si", "Si", "Si", "Si", "Si", "Si", "Si", "Si", "Si", "Si", "Si", "Si", "Si", "Si", "Si", "Si", "Si", "Si", "Si", "Si", "Si", "Si", "Si", "Si", "Si", "Si", "Si", "Si", "Si", "Si", "Si", "Si", "Si", "Si", "Si", "Si", "Si", "Si", "Si", "Si", "Si", "Si", "Si", "Si", "Si", "Si", "Si", "Si", "Si", "Si", "Si", "Si", "Si", "Si", "Si", "Si", "Si", "Si", "Si", "Si", "Si", "Si", "Si", "Si", "Si", "Si", "Si", "Si", "Si", "Si", "Si", "Si", "Si", "Si", "Si", "Si", "Si", "Si", "Si", "Si", "Si", "Si", "Si", "Si", "Pt", "Pt", "Si", "Pt", "Pt", "Si", "Pt", "Si", "Pt", "Pt", "Pt", "Si", "Pt", "Si", "Ga", "Si", "Ga", "Ga", "Ga", "Ga", "Pt", "Pt", "Ga", "Pt", "Pt", "Pt", "Pt", "Pt", "Pt", "Pt", "Pt", "Ga", "Ga", "Pt", "Pt", "Ga", "Ga", "Ga", "Ga", "Pt", "Pt", "Pt", "Pt", "Pt", "Pt", "Pt", "Pt", "Ga", "Ga", "Pt", "Pt", "Ga", "Ga", "Ga", "Ga"], "cartesian_positions_angstrom": [[2.95, 4.816, -17.302], [7.123, 7.548, -17.536], [2.978, 10.703, -17.36], [6.766, 4.75, -17.288], [6.191, 10.391, -17.022], [3.082, 2.018, -16.978], [6.629, 2.01, -16.864], [2.316, 7.508, -16.8], [1.055, 3.702, -16.132], [4.478, 8.74, -16.03], [0.675, 0.043, -15.96], [4.805, 6.182, -15.854], [4.723, 0.484, -15.849], [4.85, 3.611, -15.787], [0.031, 9.007, -15.533], [7.476, 6.146, -15.315], [2.361, 9.508, -14.765], [2.276, 5.792, -14.567], [7.025, 2.118, -14.433], [1.768, 2.113, -14.383], [6.046, 7.906, -13.974], [6.448, 11.368, -13.888], [1.248, 11.379, -13.615], [3.946, 2.469, -13.519], [3.637, 0.181, -13.508], [4.491, 5.972, -13.475], [4.382, 9.483, -13.405], [5.739, 3.877, -13.212], [2.141, 7.73, -13.003], [1.911, 4.04, -12.91], [0.263, 6.109, -12.711], [0.373, 9.363, -12.647], [4.231, 7.723, -11.746], [7.57, 3.83, -11.663], [3.899, 3.909, -11.493], [6.803, 11.504, -11.493], [6.644, 7.688, -11.433], [4.393, 0.025, -11.283], [7.632, 1.877, -10.315], [7.66, 5.737, -10.236], [3.865, 5.912, -10.244], [7.639, 9.592, -10.245], [3.898, 9.53, -10.21], [3.902, 1.984, -10.113], [1.879, 1.894, -8.914], [1.916, 9.61, -8.916], [1.917, 5.807, -8.902], [5.75, 5.759, -8.843], [5.821, 1.976, -8.783], [5.76, 9.601, -8.786], [1.906, 3.851, -7.544], [1.914, 11.526, -7.52], [1.914, 7.707, -7.505], [5.786, 0.013, -7.466], [5.784, 7.671, -7.46], [5.791, 3.877, -7.438], [3.841, 0.002, -6.135], [3.829, 3.845, -6.138], [3.842, 7.692, -6.129], [0.013, -0.001, -6.12], [0.023, 3.855, -6.114], [0.01, 7.69, -6.115], [3.846, 1.923, -4.76], [3.846, 5.77, -4.76], [3.846, 9.616, -4.76], [0.0, 1.923, -4.76], [0.0, 5.77, -4.76], [0.0, 9.616, -4.76], [5.77, 9.616, -3.4], [5.77, 1.923, -3.4], [5.77, 5.77, -3.4], [1.923, 9.616, -3.4], [1.923, 1.923, -3.4], [1.923, 5.77, -3.4], [5.77, 11.539, -2.04], [5.77, 3.846, -2.04], [5.77, 7.693, -2.04], [1.923, 11.539, -2.04], [1.923, 3.846, -2.04], [1.923, 7.693, -2.04], [0.0, 7.693, -0.68], [0.0, 0.0, -0.68], [0.0, 3.846, -0.68], [3.846, 7.693, -0.68], [3.846, 0.0, -0.68], [3.846, 3.846, -0.68], [0.0, 9.616, 0.68], [0.0, 1.923, 0.68], [0.0, 5.77, 0.68], [3.846, 9.616, 0.68], [3.846, 1.923, 0.68], [3.846, 5.77, 0.68], [1.923, 5.77, 2.04], [1.923, 9.616, 2.04], [1.923, 1.923, 2.04], [5.77, 5.77, 2.04], [5.77, 9.616, 2.04], [5.77, 1.923, 2.04], [1.923, 7.693, 3.4], [1.923, 11.539, 3.4], [1.923, 3.846, 3.4], [5.77, 7.693, 3.4], [5.77, 11.539, 3.4], [5.77, 3.846, 3.4], [3.846, 3.846, 4.76], [3.846, 7.693, 4.76], [3.846, 0.0, 4.76], [0.0, 3.846, 4.76], [0.0, 7.693, 4.76], [0.0, 0.0, 4.76], [3.809, 5.769, 6.116], [3.869, 9.623, 6.074], [3.834, 1.921, 6.182], [7.703, 5.775, 6.105], [7.708, 9.612, 6.121], [7.672, 1.911, 6.154], [5.759, 9.625, 7.444], [5.762, 5.776, 7.416], [1.978, 9.644, 7.442], [1.897, 5.75, 7.516], [1.878, 1.931, 7.558], [5.774, 1.866, 7.571], [2.187, 7.722, 8.768], [5.668, 3.898, 8.828], [5.901, 7.691, 8.823], [1.969, -0.038, 8.877], [1.725, 3.858, 8.94], [5.762, 11.441, 8.932], [0.174, 8.545, 9.77], [3.718, 3.744, 10.196], [0.104, 11.036, 10.239], [4.085, 7.942, 10.34], [3.784, 11.385, 10.358], [7.454, 3.995, 10.43], [5.608, 5.891, 10.57], [1.874, 7.474, 11.252], [3.454, 5.687, 11.664], [5.798, 11.33, 11.689], [4.003, 1.896, 11.631], [6.59, 2.154, 11.711], [-0.034, 9.344, 12.007], [7.289, 6.805, 12.011], [3.721, 9.548, 12.098], [1.226, 4.906, 12.205], [0.617, 0.757, 12.502], [1.965, 2.676, 12.545], [5.132, 5.752, 13.416], [5.213, 3.372, 13.22], [1.929, 8.389, 13.63], [4.708, 8.249, 13.851], [7.014, 10.668, 14.121], [2.862, 4.921, 14.257], [3.723, 11.309, 14.047], [7.402, 2.111, 14.528], [7.011, 7.801, 14.25], [3.402, 2.375, 14.463], [7.633, 5.206, 14.432], [1.498, 0.491, 15.241], [5.205, 9.726, 15.674], [1.748, 6.673, 15.683], [5.715, 3.77, 15.506], [1.346, 3.567, 16.034], [5.518, 0.899, 15.755], [1.118, 9.381, 15.774], [4.675, 6.902, 15.929], [3.373, 2.135, 16.996], [6.961, 7.982, 16.921], [7.208, 5.472, 17.054], [3.219, 10.97, 17.179], [3.205, 5.28, 17.183], [7.303, 11.194, 16.957], [3.137, 8.443, 17.194], [7.045, 2.679, 17.393], [4.935, 3.87, 18.27], [0.942, 9.705, 18.527], [1.251, 1.194, 18.178], [5.285, 6.747, 18.675], [1.344, 6.831, 18.705], [5.083, 0.993, 18.606], [1.834, 4.012, 18.852], [5.739, 9.724, 18.462], [3.346, 11.091, 19.764], [7.179, 5.096, 19.531], [7.031, 2.406, 19.904], [3.374, 8.496, 19.74], [3.607, 2.731, 20.091], [7.168, 8.146, 19.94], [3.318, 5.867, 20.129], [7.214, 11.43, 19.976]]}, "structure_relaxed_in_r2scan": {"lattice_angstrom": [[7.693, 0.0, 0.0], [0.0, 11.539, 0.0], [2.368, 5.136, 38.502]], "species": ["Pt", "Pt", "Pt", "Pt", "Pt", "Pt", "Pt", "Pt", "Ga", "Ga", "Pt", "Pt", "Ga", "Ga", "Ga", "Ga", "Pt", "Pt", "Si", "Pt", "Pt", "Pt", "Si", "Si", "Pt", "Si", "Si", "Pt", "Si", "Si", "Pt", "Pt", "Pt", "Si", "Si", "Si", "Si", "Si", "Si", "Si", "Si", "Si", "Si", "Si", "Si", "Si", "Si", "Si", "Si", "Si", "Si", "Si", "Si", "Si", "Si", "Si", "Si", "Si", "Si", "Si", "Si", "Si", "Si", "Si", "Si", "Si", "Si", "Si", "Si", "Si", "Si", "Si", "Si", "Si", "Si", "Si", "Si", "Si", "Si", "Si", "Si", "Si", "Si", "Si", "Si", "Si", "Si", "Si", "Si", "Si", "Si", "Si", "Si", "Si", "Si", "Si", "Si", "Si", "Si", "Si", "Si", "Si", "Si", "Si", "Si", "Si", "Si", "Si", "Si", "Si", "Si", "Si", "Si", "Si", "Si", "Si", "Si", "Si", "Si", "Si", "Si", "Si", "Si", "Si", "Si", "Si", "Si", "Si", "Si", "Si", "Si", "Si", "Si", "Si", "Pt", "Pt", "Si", "Pt", "Pt", "Si", "Pt", "Si", "Pt", "Pt", "Pt", "Si", "Pt", "Si", "Ga", "Si", "Ga", "Ga", "Ga", "Ga", "Pt", "Pt", "Ga", "Pt", "Pt", "Pt", "Pt", "Pt", "Pt", "Pt", "Pt", "Ga", "Ga", "Pt", "Pt", "Ga", "Ga", "Ga", "Ga", "Pt", "Pt", "Pt", "Pt", "Pt", "Pt", "Pt", "Pt", "Ga", "Ga", "Pt", "Pt", "Ga", "Ga", "Ga", "Ga"], "cartesian_positions_angstrom": [[2.978, 4.823, -17.281], [7.062, 7.556, -17.444], [2.938, 10.697, -17.33], [6.826, 4.755, -17.214], [6.226, 10.392, -17.08], [3.168, 2.01, -16.991], [6.579, 2.03, -16.862], [2.232, 7.529, -16.781], [1.098, 3.603, -16.182], [4.439, 8.783, -16.034], [0.653, 0.047, -15.958], [4.799, 6.261, -15.897], [4.767, 0.442, -15.87], [4.858, 3.677, -15.759], [-0.014, 9.072, -15.47], [7.525, 6.187, -15.287], [2.348, 9.463, -14.7], [2.389, 5.859, -14.496], [7.029, 2.092, -14.467], [1.777, 2.093, -14.38], [6.074, 7.904, -13.928], [6.421, 11.373, -13.874], [1.224, 11.381, -13.647], [3.93, 2.485, -13.484], [3.606, 0.19, -13.503], [4.603, 5.954, -13.479], [4.4, 9.488, -13.394], [5.777, 3.833, -13.232], [2.088, 7.709, -12.915], [1.918, 4.037, -12.939], [0.244, 6.058, -12.743], [0.4, 9.415, -12.618], [4.224, 7.712, -11.753], [7.589, 3.801, -11.66], [3.902, 3.899, -11.495], [6.787, 11.475, -11.456], [6.67, 7.667, -11.418], [4.405, 0.026, -11.257], [7.629, 1.851, -10.312], [7.661, 5.714, -10.233], [3.852, 5.902, -10.254], [7.642, 9.574, -10.212], [3.87, 9.527, -10.227], [3.879, 1.996, -10.117], [1.868, 1.896, -8.908], [1.918, 9.606, -8.9], [1.916, 5.8, -8.903], [5.735, 5.737, -8.85], [5.807, 1.968, -8.787], [5.736, 9.595, -8.798], [1.899, 3.851, -7.546], [1.914, 11.525, -7.516], [1.915, 7.698, -7.504], [5.778, 0.002, -7.475], [5.774, 7.663, -7.473], [5.786, 3.867, -7.434], [3.838, 0.002, -6.133], [3.82, 3.844, -6.138], [3.838, 7.689, -6.128], [0.008, -0.001, -6.122], [0.022, 3.854, -6.112], [0.004, 7.688, -6.121], [3.846, 1.923, -4.76], [3.846, 5.77, -4.76], [3.846, 9.616, -4.76], [0.0, 1.923, -4.76], [0.0, 5.77, -4.76], [0.0, 9.616, -4.76], [5.77, 9.616, -3.4], [5.77, 1.923, -3.4], [5.77, 5.77, -3.4], [1.923, 9.616, -3.4], [1.923, 1.923, -3.4], [1.923, 5.77, -3.4], [5.77, 11.539, -2.04], [5.77, 3.846, -2.04], [5.77, 7.693, -2.04], [1.923, 11.539, -2.04], [1.923, 3.846, -2.04], [1.923, 7.693, -2.04], [0.0, 7.693, -0.68], [0.0, 0.0, -0.68], [0.0, 3.846, -0.68], [3.846, 7.693, -0.68], [3.846, 0.0, -0.68], [3.846, 3.846, -0.68], [0.0, 9.616, 0.68], [0.0, 1.923, 0.68], [0.0, 5.77, 0.68], [3.846, 9.616, 0.68], [3.846, 1.923, 0.68], [3.846, 5.77, 0.68], [1.923, 5.77, 2.04], [1.923, 9.616, 2.04], [1.923, 1.923, 2.04], [5.77, 5.77, 2.04], [5.77, 9.616, 2.04], [5.77, 1.923, 2.04], [1.923, 7.693, 3.4], [1.923, 11.539, 3.4], [1.923, 3.846, 3.4], [5.77, 7.693, 3.4], [5.77, 11.539, 3.4], [5.77, 3.846, 3.4], [3.846, 3.846, 4.76], [3.846, 7.693, 4.76], [3.846, 0.0, 4.76], [0.0, 3.846, 4.76], [0.0, 7.693, 4.76], [0.0, 0.0, 4.76], [3.795, 5.764, 6.115], [3.859, 9.621, 6.082], [3.833, 1.92, 6.174], [7.69, 5.773, 6.107], [7.715, 9.613, 6.119], [7.657, 1.913, 6.147], [5.765, 9.663, 7.434], [5.743, 5.777, 7.422], [1.968, 9.63, 7.462], [1.882, 5.712, 7.514], [1.869, 1.896, 7.528], [5.76, 1.902, 7.573], [2.182, 7.675, 8.768], [5.618, 3.926, 8.866], [5.911, 7.714, 8.792], [1.954, -0.045, 8.896], [1.705, 3.798, 8.92], [5.779, 11.48, 8.928], [0.193, 8.565, 9.764], [3.652, 3.709, 10.234], [0.075, 11.077, 10.259], [4.11, 7.994, 10.325], [3.831, 11.404, 10.317], [7.441, 3.895, 10.401], [5.703, 6.016, 10.605], [1.925, 7.453, 11.223], [3.491, 5.67, 11.643], [5.792, 11.333, 11.807], [3.946, 1.853, 11.669], [6.554, 2.122, 11.742], [0.078, 9.408, 12.007], [7.357, 6.897, 12.027], [3.701, 9.585, 12.078], [1.186, 4.905, 12.143], [0.6, 0.76, 12.576], [1.942, 2.675, 12.611], [5.12, 5.742, 13.388], [5.232, 3.377, 13.238], [1.957, 8.393, 13.617], [4.741, 8.374, 13.839], [7.166, 10.61, 14.162], [2.859, 4.903, 14.189], [3.934, 11.413, 13.992], [7.435, 2.045, 14.639], [6.998, 7.768, 14.217], [3.433, 2.414, 14.482], [7.645, 5.251, 14.451], [1.621, 0.423, 15.27], [5.294, 9.831, 15.649], [1.813, 6.654, 15.655], [5.786, 3.826, 15.497], [1.342, 3.632, 16.008], [5.5, 0.99, 15.94], [1.12, 9.319, 15.808], [4.7, 7.018, 15.888], [3.342, 2.126, 17.004], [6.925, 8.021, 16.954], [7.261, 5.528, 17.078], [3.276, 10.932, 17.261], [3.327, 5.286, 17.11], [7.376, 11.235, 16.944], [3.121, 8.426, 17.2], [7.062, 2.693, 17.403], [4.916, 3.816, 18.29], [0.952, 9.764, 18.566], [1.287, 1.25, 18.215], [5.284, 6.701, 18.659], [1.362, 6.885, 18.71], [5.016, 0.993, 18.761], [1.892, 4.098, 18.799], [5.763, 9.78, 18.454], [3.315, 11.06, 19.837], [7.155, 5.076, 19.535], [7.028, 2.409, 19.907], [3.423, 8.481, 19.722], [3.502, 2.712, 20.115], [7.16, 8.181, 19.909], [3.336, 5.872, 20.138], [7.216, 11.425, 19.963]]}}], "notes_on_the_results": {"notes": ["the chemical potentials given are in the middle of the range that the two crystals allow; the search could add or remove atoms at those, as if from a reservoir, and the interface energy includes what that gained; had the two crystals been their only source, with pure elements left over, the same cells would give about 0.2 J/m², or less if those elements reacted in turn", "in all of its cells the two crystals have mixed, so the interface isn't abrupt: the barrier there is that of the mixed layer found, and not of the contact's own crystal and face, and the interface energy includes the heat of that reaction, as far as this thin cell and short search let it go"]}, "run_times": ["structure search with the learned potential PET-MAD, 7 runs (126 to 220 atoms): 432 to 1,089 s each on 16 vCPUs (AMD EPYC, Intel Xeon).", "r²SCAN relaxation in our DFT code (220 atoms): 520 s on 60 vCPUs (AMD EPYC).", "r²SCAN single point in our DFT code (220 atoms): 441 s on 60 vCPUs (AMD EPYC).", "r²SCAN relaxation in our DFT code, 3 runs (126 to 214 atoms): 266 to 333 s each on 16 vCPUs (AMD EPYC, Intel Xeon).", "r²SCAN single point in our DFT code (214 atoms): 111 s on 60 vCPUs (AMD EPYC).", "r²SCAN single point in our DFT code, 2 runs (126 to 189 atoms): 118 to 165 s each on 16 vCPUs (AMD EPYC)."]}